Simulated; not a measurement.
{"subject": "a clean grain boundary", "material": "Mo (bcc)", "boundary": "Σ57 (227)[1-10] symmetric tilt boundary", "method": "Plane-wave PAW DFT in our DFT code, at 0 K, without vibrations or spin–orbit coupling. The cell is a periodic bicrystal of 128 atoms, with two equivalent boundaries about 14 Å apart. r²SCAN relaxed its atoms (to 0.01 eV/Å, from a shaken start in place of the program's test for saddles) and its third vector, with the other two held at r²SCAN's bulk lattice. The boundary's energy is the bicrystal's excess over the perfect crystal, on the same k-points in the plane. The work of separation is the energy to part one boundary into two faces in the same repeat, so it has no plastic work and no larger reconstruction. The faces are as the cut leaves them, and may keep part of the boundary. r²SCAN relaxed the faces on a coarser mesh, and their energy is on the bicrystal's. The values in PBEsol and RPBE are single points on r²SCAN's structures, scaled evenly to each method's own bulk volume. The bicrystal's mesh has 48 k-points, a Gaussian smearing of 0.15 eV is extrapolated to none, and the smooth cutoff's middle is 450 eV in r²SCAN, 450 eV in PBEsol and 450 eV in RPBE. The search for lower electronic states was on for these energies.", "search": "Potentials only proposed the structures. 1,639 trials, many with annealing, varied the grains' slide and the boundary's number of atoms, in one coincidence cell alone. Most ran on the learned potential NEP89, and the learned potential PET-MAD ranked the best. The first two searches, which were independent, ended on the same energy. r²SCAN relaxed 3 candidates, and this is the lowest that ended soundly, or the simplest within 0.003 J/m² plus 0.7% of it. The cut is the weakest that the potential found among 111 flat and wavy ones, with the two weakest compared in r²SCAN.", "lab_check": "This sort missed its lab check, of clean boundaries in metals. The median of three of our higher-energy boundaries stood for a polycrystal. The energies were measured hot, and ours are at 0 K. Works of separation are unchecked.", "our_tests": "These are of samples from all our crystals. Of 62 boundaries searched again, about three times as long and from other seeds, 4 fell by 3 to 5% in energy and no other by over 1%. In 30, grains 1.7 times as thick changed the energy by 1.3% on average (at most 6.5%), and the excess volume by 0.03 Å (10% of its mean). Relaxing 13 again, with no symmetry and the program's own tolerances and test for saddles, left 12 within 0.5%, while one grain of the other transformed. On six, VASP's r²SCAN was within 3% of our DFT code's in the work of separation, and in the energy within 4%, or 0.003 J/m² for a twin of 0.02.", "doubts": ["Some of these results are doubtful; see the notes after them."], "geometry": {"relation": "The upper grain is the lower one turned by 180° about the boundary's normal.", "disorientation_deg": 44.0, "lower_grain's_directions": {"x": "[1-10]", "y": "[77-4]"}, "r²SCAN_lattice_constants_A": [3.151, 3.151, 3.151], "in_series": ["symmetric tilt about [1-10], at 44.0° (the tilt angle, which is 0° on (001))"]}, "boundary_energy_J_m2": {"r²SCAN": 2.21, "PBEsol": 2.158, "RPBE": 1.964}, "work_of_separation_J_m2": {"r²SCAN": 4.49, "PBEsol": 4.79, "RPBE": 3.87}, "agreement": "The methods agree on the sign of the boundary's energy, and span 11% of r²SCAN's value. The methods agree on the sign of the work of separation, and span 20% of r²SCAN's value.", "r²SCAN_form": {"about": "A bond joins atoms within 3.8 Å. An atom is disturbed if its nearest shells, of twelve or more atoms, lie, as a root mean square, over a tenth of the shortest bond from their places in either grain. A hole's radius is the distance from its middle to the nearest nucleus. Counts are for one boundary.", "excess_volume_A3_per_A2": 0.29, "repeat_in_coincidence_cells": 1, "repeat's_area_A2": 75.0, "the_boundary's_plane_is": "no mirror or glide plane", "disturbed_atoms_per_nm2": 29.4, "net_bonds_missing_per_nm2": 12.0, "bonds_cut_in_separation_per_nm2": 54.7, "shortest_distances_A": {"bicrystal": {"Mo–Mo": 2.46}, "bulk": {"Mo–Mo": 2.73}}, "roomiest_hole's_radius_A": {"bicrystal": 2.24, "bulk": 1.76}}, "r²SCAN_sites": {"about": "The 12 most disturbed of the boundary's unlike sites, and then the bulk's.", "columns": ["element", "height_over_the_boundary_A", "in_each_repeat", "bonds", "shortest_bond_A", "mean_bond_A", "voronoi_volume_A3", "bader_charge_e"], "rows": [["Mo", -0.37, 1, 11, 2.53, 2.78, 15.1, -0.25], ["Mo", -0.38, 1, 11, 2.46, 2.74, 14.6, -0.21], ["Mo", -0.36, 1, 11, 2.57, 2.8, 15.6, -0.23], ["Mo", -0.44, 1, 14, 2.64, 2.98, 16.7, -0.05], ["Mo", -0.62, 1, 16, 2.65, 3.13, 19.5, 0.24], ["Mo", -0.6, 1, 16, 2.63, 3.1, 18.9, 0.25], ["Mo", -0.72, 1, 16, 2.64, 3.17, 20.2, 0.23], ["Mo", 0.98, 1, 13, 2.65, 2.95, 16.8, -0.04], ["Mo", 1.04, 1, 13, 2.67, 2.97, 17.2, -0.07], ["Mo", 0.96, 1, 13, 2.61, 2.93, 16.3, -0.05], ["Mo", -1.69, 1, 13, 2.57, 2.86, 15.1, -0.08], ["Mo", -1.9, 1, 14, 2.64, 2.99, 16.5, -0.03], ["Mo", "bulk", null, 14, 2.73, 2.91, 15.6, 0.0]]}, "r²SCAN_other_forms": [{"repeat_in_coincidence_cells": 1, "boundary_energy_J_m2": 2.302, "excess_volume_A3_per_A2": 0.31}, {"repeat_in_coincidence_cells": 1, "boundary_energy_J_m2": 2.37, "excess_volume_A3_per_A2": 0.25}], "r²SCAN_structure": {"about": "The relaxed bicrystal, in Cartesian Å. One boundary lies at z = 13.65, and the other at about 0.", "cell": [[4.456, 0.0, 0.0], [2.228, 16.821, 0.0], [0.0, 0.0, 27.293]], "atoms": ["Mo 4.46 2.31 0.89", "Mo 2.23 6.99 0.96", "Mo 4.46 11.72 0.98", "Mo 2.23 16.42 1.04", "Mo 2.23 4.45 1.66", "Mo 4.46 9.14 1.68", "Mo 2.23 13.85 1.76", "Mo 2.23 1.65 2.16", "Mo 4.46 6.42 2.34", "Mo 2.23 11.14 2.37", "Mo 4.46 15.85 2.48", "Mo 4.46 3.78 3.02", "Mo 2.23 8.51 3.09", "Mo 4.46 13.22 3.16", "Mo 4.46 1.05 3.56", "Mo 2.23 5.82 3.83", "Mo 4.46 10.55 3.87", "Mo 2.23 15.27 4.01", "Mo 2.23 3.15 4.45", "Mo 4.46 7.90 4.58", "Mo 2.23 12.63 4.65", "Mo 2.23 0.50 4.98", "Mo 4.46 5.24 5.28", "Mo 2.23 9.98 5.34", "Mo 4.46 14.71 5.48", "Mo 4.46 2.57 5.88", "Mo 2.23 7.31 6.03", "Mo 4.46 12.06 6.10", "Mo 2.23 16.76 6.41", "Mo 2.23 4.63 6.75", "Mo 4.46 9.37 6.83", "Mo 2.23 14.11 6.96", "Mo 2.23 1.99 7.36", "Mo 4.46 6.70 7.52", "Mo 2.23 11.45 7.58", "Mo 4.46 16.19 7.85", "Mo 4.46 4.05 8.22", "Mo 2.23 8.78 8.30", "Mo 4.46 13.54 8.40", "Mo 4.46 1.42 8.82", "Mo 2.23 6.13 8.99", "Mo 4.46 10.87 9.02", "Mo 2.23 15.63 9.26", "Mo 2.23 3.47 9.69", "Mo 4.46 8.18 9.78", "Mo 2.23 12.92 9.84", "Mo 2.23 0.84 10.30", "Mo 4.46 5.55 10.48", "Mo 2.23 10.28 10.51", "Mo 4.46 15.04 10.66", "Mo 4.46 2.84 11.17", "Mo 4.46 12.27 11.24", "Mo 2.23 7.57 11.25", "Mo 4.46 0.27 11.74", "Mo 2.23 4.97 11.87", "Mo 4.46 9.71 11.89", "Mo 2.23 14.41 11.96", "Mo 2.23 2.30 12.92", "Mo 4.46 7.06 13.02", "Mo 2.23 11.79 13.05", "Mo 4.46 16.50 13.21", "Mo 4.46 13.76 13.27", "Mo 2.23 9.17 13.28", "Mo 4.46 4.42 13.28", "Mo 2.23 14.51 14.53", "Mo 4.46 9.83 14.61", "Mo 2.23 5.10 14.63", "Mo 4.46 0.40 14.68", "Mo 4.46 12.37 15.30", "Mo 2.23 7.68 15.32", "Mo 4.46 2.97 15.41", "Mo 4.46 15.18 15.81", "Mo 2.23 10.40 15.98", "Mo 4.46 5.68 16.01", "Mo 2.23 0.97 16.12", "Mo 2.23 13.04 16.66", "Mo 4.46 8.31 16.73", "Mo 2.23 3.60 16.81", "Mo 2.23 15.77 17.20", "Mo 4.46 11.00 17.48", "Mo 2.23 6.27 17.52", "Mo 4.46 1.55 17.66", "Mo 4.46 13.67 18.10", "Mo 2.23 8.92 18.22", "Mo 4.46 4.20 18.30", "Mo 4.46 16.32 18.62", "Mo 2.23 11.58 18.93", "Mo 4.46 6.84 18.99", "Mo 2.23 2.11 19.12", "Mo 2.23 14.25 19.52", "Mo 4.46 9.51 19.68", "Mo 2.23 4.76 19.75", "Mo 4.46 0.06 20.06", "Mo 4.46 12.19 20.40", "Mo 2.23 7.45 20.48", "Mo 4.46 2.71 20.61", "Mo 4.46 14.83 21.01", "Mo 2.23 10.12 21.17", "Mo 4.46 5.37 21.23", "Mo 2.23 0.63 21.49", "Mo 2.23 12.77 21.87", "Mo 4.46 8.04 21.95", "Mo 2.23 3.29 22.05", "Mo 2.23 15.40 22.46", "Mo 4.46 10.69 22.63", "Mo 2.23 5.95 22.67", "Mo 4.46 1.19 22.90", "Mo 4.46 13.35 23.34", "Mo 2.23 8.64 23.43", "Mo 4.46 3.90 23.49", "Mo 4.46 15.98 23.95", "Mo 2.23 11.27 24.13", "Mo 4.46 6.54 24.16", "Mo 2.23 1.78 24.31", "Mo 2.23 13.98 24.82", "Mo 2.23 4.55 24.89", "Mo 4.46 9.25 24.89", "Mo 2.23 16.55 25.39", "Mo 4.46 11.85 25.52", "Mo 2.23 7.11 25.54", "Mo 4.46 2.41 25.61", "Mo 4.46 14.52 26.57", "Mo 2.23 9.76 26.67", "Mo 4.46 5.03 26.70", "Mo 2.23 0.32 26.86", "Mo 2.23 3.06 26.91", "Mo 4.46 7.65 26.92", "Mo 2.23 12.40 26.93"]}, "notes_on_the_results": {"doubts": ["With all its atoms free, the cleaved cell's thin grains or its second boundary changed, and r²SCAN's work of separation was 4.48 J/m². So the half of it around that boundary was held, which can leave the work a few per cent high.", "On the final mesh the cleaved cell has a force of 0.4 eV/Å left, counting its held atoms."]}, "run_times": ["search for the boundary's low forms, on the learned potential NEP89 (in LAMMPS) and the learned potential PET-MAD, 2 runs: 693 to 707 s each on 16 vCPUs (AMD EPYC, Intel Xeon).", "r²SCAN relaxation of the bulk, in our DFT code (1 atoms): 12 s on 16 vCPUs (AMD EPYC).", "r²SCAN relaxation of one form of the boundary, with single points of it and of the perfect crystal, in our DFT code (128 atoms): 1,195 s on 16 vCPUs (Intel Xeon).", "r²SCAN relaxation of one form of the boundary, with single points of it and of the perfect crystal, in our DFT code, 2 runs (130 to 132 atoms): 557 to 623 s each on 32 vCPUs (AMD EPYC, Intel Xeon).", "r²SCAN single points of the bicrystal and the perfect crystal, in our DFT code, 3 runs (128 to 132 atoms): 1,254 to 1,313 s each on 32 vCPUs (AMD EPYC).", "search for the weakest cut, on the learned potential PET-MAD, 2 runs (128 atoms): 101 to 109 s each on 16 vCPUs (AMD EPYC, Intel Xeon).", "r²SCAN relaxation and single point of the cleaved cell, in our DFT code, 4 runs (128 atoms): 2,390 to 2,783 s each on 32 vCPUs (AMD EPYC, Intel Xeon).", "PBEsol relaxation of the bulk, in our DFT code (1 atoms): 13 s on 16 vCPUs (AMD EPYC).", "PBEsol single points of the bicrystal and the perfect crystal, in our DFT code (128 atoms): 1,838 s on 16 vCPUs (Intel Xeon).", "PBEsol single point of the cleaved cell, in our DFT code (128 atoms): 635 s on 32 vCPUs (AMD EPYC).", "RPBE relaxation of the bulk, in our DFT code (1 atoms): 13 s on 16 vCPUs (AMD EPYC).", "RPBE single points of the bicrystal and the perfect crystal, in our DFT code (128 atoms): 1,452 s on 16 vCPUs (AMD EPYC).", "RPBE single point of the cleaved cell, in our DFT code (128 atoms): 845 s on 32 vCPUs (AMD EPYC)."]}